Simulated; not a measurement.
{"formula": "BaLaInO4", "space_group": "Pca2_1", "property": "band gap under pressure", "method": {"name": "r²SCAN, from cells of slightly less and more volume with the shape and atoms relaxed, at 0 K", "program": "dft", "known_error": "In our tests of r²SCAN on nine mostly stiff crystals without moments, the gap's dE/d ln V was on average 1.0 eV from the measured one and its dE/dP 7 meV per GPa, though a soft crystal's error per GPa can be many times that."}, "notes": ["The remaining notes are on the crystal's structure and ground state.", "The gap in r²SCAN is typically 20 to 30% too narrow, by our tests."], "structure": {"cell": {"a": 13.064, "b": 5.972, "c": 5.887}, "sites": [["Ba", "4a", 0.1461, 0.2316, 0], ["La", "4a", 0.1442, 0.6944, 0.4846], ["In", "4a", -0.0015, 0.2435, 0.4948], ["O", "4a", 0.0128, 0.4742, 0.7697], ["O", "4a", 0.0305, 0.9531, 0.6971], ["O", "4a", 0.164, 0.3048, 0.4589], ["O", "4a", 0.1759, 0.7519, 0.0818]], "relaxed_in": "r²SCAN", "starting_structure": "a calculated one from the Materials Project"}, "values": {"gap_slope_with_pressure_meV_per_GPa": 43.5, "gap_slope_with_log_volume_eV": -4.78, "least_direct_gap_slope_with_log_volume_eV": -4.78, "hydrostatic_bulk_modulus_GPa": 110}, "ground_state": {"method": "r²SCAN", "program": "dft", "energy_above_hull_meV_per_atom": 35, "band_gap_eV": 3.36, "magnetic_order": "none"}, "notes_on_the_results": {"notes": ["With 2% less and more volume (steps of 0.02 in ln V), and the shape and atoms relaxed, the pressure changes by +2.31 and −2.09 GPa, which is a bulk modulus of 110 GPa. Each 1% of volume changes a by 0.27%, b by 0.41% and c by 0.32%.", "The r²SCAN gap changes by +95 meV when squeezed and by −96 meV when stretched, so dE/d ln V is −4.78 eV and dE/dP is 43.5 meV per GPa.", "The gap stays direct, so the least direct gap has nearly the same slope.", "The remaining notes are on the crystal's structure and ground state.", "The crystal lies 35 meV per atom above another structure of this formula, one built by analogy with a form of BaNdInO₄, in space group P2_1/c."]}, "run_times": {"this_property": ["r²SCAN relaxation in a fixed cell, 6 runs (28 atoms, 100 k-points): from 54 s to 88 s (both of those: 3 steps) on 16 vCPUs (Intel Xeon), summing to 7.2 min.", "r²SCAN single point with band energies, 3 runs (28 atoms, bands at 28 k-points): from 16 s (24 k-points) to 35 s (18 k-points) on 16 vCPUs (Intel Xeon), summing to 72 s.", "Together these used 2.3 vCPU-hours."]}}